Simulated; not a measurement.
{"formula": "BeCdSi2P4", "space_group": "I-4", "property": "point defect", "of": {"defect": "Cd vacancy"}, "method": {"name": "r²SCAN supercell at one k-point, searched from several starting structures in PBEsol, corrected for its size, and set against HSE06's band edges", "program": "VASP 6.6.1, with our DFT code for the band edges and the permittivity, and pydefect 0.10.1 for the correction", "known_error": "This sort of defect wasn't checked systematically, but donors' levels deeper than 0.1 eV were 0.4 eV from measured ones on average, and anion vacancies' 0.6 eV, and localised holes were up to 0.8 eV too deep; formation energies were 0.5 eV off for Schottky and Frenkel pairs, nearly all in halides, and a like calculation of neutral oxygen vacancies was 0.8 eV off."}, "notes": ["Charges from +2 to −2 were calculated, in a supercell of 48 atoms whose images lie 10.0 Å apart. There, at one mean-value k-point, away from Γ, VASP relaxed 24 defect structures with PBEsol, and then, with r²SCAN, the best at each charge that the defect held. A relaxation stops, often at its first step in the second functional, once it is predicted to gain under 4 meV more in the first or 8 meV in the second, and that gain is counted. One that runs out of steps may have up to 50 meV left. The size correction (after Kumagai and Oba) uses a static permittivity of 11.1 to 11.3 by axis.", "At a charge of 0 or above, the vacancy's holes can bond the anions around it in many ways. So further starting structures brought those anions together, or moved one towards the empty site. The most promising new structures, if any, were also relaxed in r²SCAN, and count where it finds them clearly lower. A still lower one isn't ruled out.", "The remaining notes are on the crystal's structure and ground state.", "The gap in r²SCAN is typically 20 to 30% too narrow, by our tests."], "caution": "Some of these results are doubtful; see the notes after them.", "values": {"host_band_gap_eV": 2.06, "stable_charges": null, "transition_levels": [{"charges": "0/-1", "above_valence_band_eV": null, "below_conduction_band_eV": null}, {"charges": "-1/-2", "above_valence_band_eV": 0.91, "below_conduction_band_eV": 1.14}], "formation_energy_with_fermi_level_at_valence_band_top_eV": {"0": null, "-1": 3.06, "-2": 3.98}, "formation_energy_with_fermi_level_in_mid_gap_eV": 1.92, "growth_for_these_energies": {"favours_the_defect": "most", "chemical_potentials_from_elements_at_0_K_eV": {"Cd": -0.69}, "in_equilibrium_with": ["the phases into which the crystal would decompose, in its place", "solid CdSiP₂ from the Materials Project", "solid SiP₂ from the Materials Project"]}, "opposite_growth": {"chemical_potentials_from_elements_at_0_K_eV": {"Cd": 0.0}, "in_equilibrium_with": ["the phases into which the crystal would decompose, in its place", "elemental Cd"], "adds_to_formation_energy_eV": 0.69}, "unpaired_electrons": {"-1": 1, "-2": 0}}, "structure": {"cell": {"a": 5.376, "c": 10.466}, "sites": [["Be", "2a", 0, 0, 0], ["Cd", "2c", 0, 0.5, 0.25], ["Si", "2b", 0, 0, 0.5], ["Si", "2d", 0, 0.5, 0.75], ["P", "8g", 0.2257, 0.2668, 0.8856]], "relaxed_in": "r²SCAN", "starting_structure": "a calculated one from the Open Quantum Materials Database"}, "ground_state": {"method": "r²SCAN", "program": "our DFT code", "energy_above_hull_meV_per_atom": 48, "magnetic_order": "none"}, "notes_on_the_results": {"notes": ["Aligned by the mean electrostatic potential, HSE06's valence-band top lies 0.32 eV below r²SCAN's, and its conduction-band bottom 0.10 eV above r²SCAN's, whose gap is 1.64 eV with the supercell's settings. Unless it is said below, a deep level stays put while those edges move, so its depth changes by that edge's shift.", "The level (0/−1) isn't given: a further hole may well be held like the one before it, but this method can't show how deeply. At the level (−1/−2) the hole is localised on a single P (one with 1 Be and 2 Si neighbours), though it is at the point of spreading. Its energy is taken from the orbital that it empties, in the distorted cell with that orbital filled, since r²SCAN would spread it out, and moves with the valence-band top from r²SCAN to HSE06. In our tests holes that spread this far over their neighbours came out 0.2 to 0.3 eV too deep in a cell of the usual size.", "At a charge of −2, its 4 nearest P (at first 2.50 Å away) move about 0.25 Å inwards. At a charge of +2, one P atom nearby moves 2.5 Å, into the empty site, and then has 3 P at 2.27 to 2.32 Å. At a charge of −1 the defect has the localised hole. 44% of its orbital is on one P, with 21% in all on two more P nearby. The first P's bond to Be, of 2.24 Å, lengthens by 0.03 Å, and its 2 bonds to Si, of 2.25 Å, lengthen by between 0.02 and 0.06 Å.", "These energies put the crystal 48 meV per atom above its competing phases of other formulas, so it is taken as level with them, which narrows the chemical potentials' range or fixes them.", "The following capture's numbers are only for information, and aren't settled, since the carrier is loosely trapped, and in GaN such a one's emission came out 0.8 eV too low. At a charge of −1 the defect can capture an electron from the conduction-band bottom, which frees 1.14 eV. The atoms then move, by 1.3 amu^½ Å in mass-weighted distance, and give 0.22 eV to phonons, so the emission peaks at 0.92 eV. Of that relaxation, 0.05 eV is the correction for the cell's size, mostly for the ions' polarisation beyond it. The motion and its forces are only those within the cell. By the forces that set off that motion, the phonons' mean energy is 41 meV, and so the Huang–Rhys factor is 5.4. That makes the band 0.23 eV wide at half its height in the cold, and 0.28 eV at 300 K. The two states' parabolas cross 0.95 eV up, which is the classical barrier to capture without light. Any error in HSE06's gap passes into these energies.", "These further numbers aren't settled. A state at a charge of 0 isn't counted, since this method can't put a further, loosely held hole on the same footing as the trapped first one. If it is counted, then by r²SCAN's own states, at +2, +1, 0 and −2, without the trapped one, (+2/0) lies 0.44 eV above the valence-band top, and (0/−2) lies 0.70 eV above the valence-band top.", "Whether a charge more positive than 0 is stable isn't known, since that turns on an energy that this method can't give.", "These numbers aren't settled, and are only for information. The charges that came out stable are +2, −1 and −2. With the Fermi level at the valence-band top, the formation energy came out at 1.71 eV at a charge of +2, 2.41 eV at +1 and 3.01 eV or less at 0. A bound isn't a run's energy, but that of the next charge with a weakly bound carrier added. Counted from the valence-band top, the runs put the level (+2/−1) at 0.45 eV.", "With the Fermi level less than 0.07 eV below the conduction-band bottom its energy is below zero, so it would form until it had pushed the Fermi level back.", "At a charge of +2 it has in effect become P on Cd's site beside a vacancy of P. No barrier to that change was calculated, so a plain vacancy may persist, with other levels. Only the nearest neighbours are listed, so longer bonds may be left out."]}, "run_times": {"this_property": ["Our DFT code, r²SCAN single point (8 atoms, 75 k-points): 6 s on 4 vCPUs (Intel Xeon Platinum 8488C).", "Our DFT code, HSE06 single point with band energies (8 atoms, 75 k-points, bands at 3 k-points): 46 s on 16 vCPUs (AMD EPYC).", "Our DFT code, r²SCAN single point with band energies (8 atoms, 128 k-points, bands at 4 k-points): 6 s on 4 vCPUs (AMD EPYC).", "Our DFT code, r²SCAN DFPT Γ-point phonons, permittivity and Born charges with their ground state (8 atoms, 5×5×5 k-mesh, further k-points of its own for the field's response): 25 s on 16 vCPUs (AMD EPYC).", "pydefect, finite-size charge corrections, 31 runs: 2 to 3 s each on 4 vCPUs (AMD EPYC), summing to 72 s.", "Its runs, timed or not, include those on the perfect crystal, and any on an element, but not those behind its hull of competing phases."]}}